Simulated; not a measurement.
{"formula": "ErNi2Al3", "space_group": "P6/mmm", "property": "electric field gradients and quadrupole couplings", "method": {"name": "r²SCAN", "program": "our DFT code", "known_error": "In our tests on 74 crystals, 83 quadrupole couplings of various elements lay typically 10% from the measured ones, and within 25% four times in five, though small ones can be far off."}, "notes": ["The gradients are for atoms at rest. Vzz is the tensor's principal value of largest size. A coupling is the size of eQVzz/h, for the isotope's tabulated quadrupole moment Q (Stone, IAEA, INDC(NDS)-0833, 2021). A site's number counts its element's sites in the structure's order.", "The gradient at Ni is less sure than the known error says. In our repeats of gradients over 0.3 × 10²¹ V/m² that passed our other checks, our DFT code's and VASP's sizes differed by over a quarter at 17 of 48 sites of Ni and 12 of 44 of Ir, against 4% of all others.", "In our tests on five metals of lanthanides with 4f in the core, each relaxed in both codes, our DFT code's and VASP's gradients at atoms other than the lanthanide and Pt differed by up to a quarter, and small ones and their asymmetries by more.", "Any hyperfine field from the 4f moments of Er is left out.", "The remaining notes are on the crystal's structure and ground state.", "Er is calculated as trivalent, with its 4f electrons held in the core, so their moment and levels are left out. Its PAW file is pslibrary's, regenerated with an added f projector that was set by agreement with VASP."], "caution": "Some of these results are doubtful; see the notes after them.", "structure": {"cell": {"a": 8.911, "c": 4.04}, "sites": [["Er", "1a", 0, 0, 0], ["Er", "2d", "1/3", "2/3", 0.5], ["Ni", "6l", 0.1807, 0.3614, 0], ["Al", "3f", 0.5, 0, 0], ["Al", "6k", 0.2979, 0, 0.5]], "relaxed_in": "r²SCAN", "starting_structure": "a calculated one from the Materials Project"}, "values": {"sites": {"Er1": {"Vzz_1e21_V_per_m2": null}, "Er2": {"Vzz_1e21_V_per_m2": null}, "Ni": {"Vzz_1e21_V_per_m2": -1.42, "asymmetry": 0.64, "isotope": "61Ni", "quadrupole_coupling_size_MHz": 5.58, "highest_NQR_line_MHz": 2.97}, "Al1": {"Vzz_1e21_V_per_m2": 2.18, "asymmetry": 0.0, "Vzz_axis": "along c", "isotope": "27Al", "quadrupole_coupling_size_MHz": 7.71, "highest_NQR_line_MHz": 2.31}, "Al2": {"Vzz_1e21_V_per_m2": 2.73, "asymmetry": 0.57, "Vzz_axis": "at right angles to c", "isotope": "27Al", "quadrupole_coupling_size_MHz": 9.67, "highest_NQR_line_MHz": 2.75}}}, "ground_state": {"method": "r²SCAN", "program": "our DFT code", "energy_above_hull_meV_per_atom": 0, "magnetic_order_without_4f_moments": "none"}, "notes_on_the_results": {"notes": ["In 10²¹ V/m², Vzz comes out as +28.8 (asymmetry 0.00) at Er1 and −0.69 (asymmetry 0.00) at Er2. That isn't given as a value, since the 4f electrons are frozen as a round shell, which leaves out their own gradient.", "By Löwdin's projections, Al1's p orbital along the axis of Vzz holds 0.72 electrons, and the two across it 0.89 each on average; Al2's p orbital along the axis of Vzz holds 0.75 electrons, and the two across it 0.86 each on average. These counts move charge from anions to cations, so they compare only between sites with like neighbours, and to about 0.03 electron. In our tests an imbalance of under 0.2 electron followed the gradient poorly.", "At Ni, a coarser mesh of k-points may change the gradient by up to a quarter, or by 0.04 × 10²¹ V/m² where it is small."]}, "run_times": {"this_property": ["Our DFT code, r²SCAN single point with electric field gradients (18 atoms, 784 k-points): 19 s on 16 vCPUs (AMD EPYC).", "Our DFT code, r²SCAN single point with electric field gradients (18 atoms, 432 k-points): 34 s on 4 vCPUs (AMD EPYC).", "Our DFT code, r²SCAN single point (18 atoms, 432 k-points): 46 s on 4 vCPUs (AMD EPYC).", "Together these used 10 vCPU-minutes."]}}